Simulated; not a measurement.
{"formula": "MnZr2TaO8", "space_group": "C2/m", "property": "lattice thermal conductivity", "of": {"temperature_K": 600}, "method": {"name": "the phonons' Boltzmann equation with three-phonon, four-phonon and isotope scattering but none by spins, and wave-like tunnelling between branches, on forces from r²SCAN+U", "program": "The DFT code, phono3py 4.13 and FourPhonon 1.3, with our own scripts for the force constants", "known_error": "In our test of r²SCAN near 300 K on 7 crystals with such strongly damped phonons, it was typically a factor of 1.4 from the measured value, and mostly too low. None of those was a metal or a magnet, or held hydrogen."}, "notes": ["The crystal is taken as perfectly ordered, and any mixing of its elements on one kind of site, as in a solid solution, would usually lower the conductivity, and greatly if their masses differ widely.", "The conductivity is a mean over directions, for the perfect lattice as it is at 0 K, whether or not that survives to this temperature.", "The force constants were fitted to the forces in 118 randomly displaced supercells, with Born charges found by perturbation theory with PBEsol+U, on the crystal as relaxed in that, with a U of 3.9 eV on Mn.", "The forces are those of the ferromagnetic state that was calculated, at 0 K. Heat that the spins carry is left out, and so is their scattering of phonons. That scattering would lower the lattice's part, above all where the spins are disordered. In our test at 300 K, MnF₂, MnO and MnTe, and NiO and Fe₂O₃ with a U, came out at 0.7 to 1.4 times their measured conductivities, but Cr₂O₃ at 3.4 times.", "The strongest bonds set the cubic forces' share, which says little of a loosely held atom.", "The carriers' medians are weighted by the heat that each mode carries, and that of the free path needn't be the product of the other two. These medians follow whichever modes still carry the heat, so more scattering can raise them.", "Branches are counted from the lowest at each wavevector.", "The phonons' mesh has 686 wavevectors, and a listed mode's share of the heat is that of all its equivalent wavevectors together. The modes nearest Γ also stand for the longer waves that the mesh misses, so their shares, and those of the lowest frequencies, depend on the mesh. The four-phonon rates are sampled at random, so the lifetime and share of a mode that is scattered mostly that way can be far off.", "Tunnelling between branches is in the conductivity, and is left out of the shares of the heat and of the medians.", "The heat capacity and the diffusivity too are the vibrations' alone.", "Wavevectors q are in the reciprocal axes of the conventional cell.", "The values leave out spin–orbit coupling.", "The remaining notes are on the crystal's structure and ground state.", "In our tests on oxides, the gap in r²SCAN with a U missed measured ones by 0.5 eV on average, and was about as often too wide as too narrow.", "r²SCAN+U can choose the wrong magnetic order, or give one to a crystal that really has none."], "caution": "Some of these results are doubtful; see the notes after them.", "values": {"conductivity_W_per_m_K": 3.7, "conductivity_by_axis_W_per_m_K": {"a": 3.4, "b": 3.8, "c": 4.0}, "principal_conductivities_W_per_m_K": [3.3, 3.8, 4.1], "isotopically_pure_conductivity_W_per_m_K": 3.7, "conductivity_in_100_nm_grains_W_per_m_K": 3.2, "conductivity_by_axis_within_one_100_nm_grain_W_per_m_K": {"a": 3.0, "b": 3.1, "c": 3.5}, "frequency_below_which_heat_is_carried_in_100_nm_grains_cm-1": {"50%": 96, "90%": 315}, "percent_of_heat_by_the_lowest_three_branches_in_100_nm_grains": 56, "lattice_thermal_diffusivity_mm2_per_s": 1.2, "isochoric_heat_capacity_MJ_per_m3_K": 3.19, "heat_carriers": {"median_free_path_nm": 5.7, "median_speed_km_per_s": 3.2, "median_lifetime_ps": 1.8, "percent_of_heat_capacity_that_carries_half_the_heat": 1.4}, "frequency_below_which_heat_is_carried_cm-1": {"50%": 79, "90%": 284}, "percent_of_heat_by_frequency_cm-1": {"0 to 50": 24, "50 to 100": 36, "100 to 150": 14, "150 to 200": 8, "200 to 250": 5, "250 to 300": 4, "300 to 350": 3, "350 to 400": 1, "400 to 450": 1, "over 450": 4}, "percent_of_heat_by_branch": {"1": 24, "2": 23, "3": 17, "4": 4, "5": 4, "6": 3, "7 to 36": 25}, "modes_that_carry_the_most_heat": [{"branch": 1, "at": "q = (1/7, 0, 0)", "equivalent_wavevectors": 2, "frequency_cm-1": 17, "speed_km_per_s": 2.4, "lifetime_ps": 110, "percent_of_heat": 3.3}, {"branch": 2, "at": "q = (0, 1/7, 0)", "equivalent_wavevectors": 2, "frequency_cm-1": 31, "speed_km_per_s": 4.1, "lifetime_ps": 36, "percent_of_heat": 3.2}, {"branch": 1, "at": "q = (0, 1/7, 0)", "equivalent_wavevectors": 2, "frequency_cm-1": 18, "speed_km_per_s": 2.4, "lifetime_ps": 94, "percent_of_heat": 2.9}, {"branch": 2, "at": "q = (0, 0, 1/7)", "equivalent_wavevectors": 2, "frequency_cm-1": 30, "speed_km_per_s": 3.8, "lifetime_ps": 33, "percent_of_heat": 2.6}, {"branch": 3, "at": "q = (1/7, 1/7, 0)", "equivalent_wavevectors": 4, "frequency_cm-1": 64, "speed_km_per_s": 6.2, "lifetime_ps": 5.7, "percent_of_heat": 1.9}, {"branch": 3, "at": "q = (0, 1/7, 0)", "equivalent_wavevectors": 2, "frequency_cm-1": 58, "speed_km_per_s": 7.8, "lifetime_ps": 5.8, "percent_of_heat": 1.8}, {"branch": 3, "at": "q = (0, 0, 1/7)", "equivalent_wavevectors": 2, "frequency_cm-1": 58, "speed_km_per_s": 7.4, "lifetime_ps": 5.4, "percent_of_heat": 1.7}, {"branch": 1, "at": "q = (1/7, 0, −1/7)", "equivalent_wavevectors": 2, "frequency_cm-1": 34, "speed_km_per_s": 3.4, "lifetime_ps": 31, "percent_of_heat": 1.7}], "heat_capacity_weighted_anharmonic_linewidth_percent_of_frequency": 6.4, "cubic_forces_at_classical_thermal_displacements_percent_of_harmonic": 21, "four_phonon_percent_of_heat_carrying_phonons_scattering": 17, "tunnelling_percent_of_conductivity": 22}, "structure": {"cell": {"a": 6.813, "b": 6.64, "c": 6.401, "beta": 92.61}, "sites": [["Mn", "2a", 0, 0, 0], ["Zr", "4i", 0.4939, 0, 0.2451], ["Ta", "2c", 0, 0, 0.5], ["O", "4g", 0, 0.2953, 0], ["O", "4h", 0, 0.2986, 0.5], ["O", "4i", 0.1769, 0, 0.252], ["O", "4i", 0.205, 0, 0.7226]], "relaxed_in": "r²SCAN+U (U = 1.7 eV on Mn)", "starting_structure": "a calculated one from the Alexandria database"}, "ground_state": {"method": "r²SCAN+U", "program": "dft", "energy_above_hull_meV_per_atom": 56, "magnetic_order": "ferromagnetic", "kind_of_order_is_decided_in_this_method": false}, "notes_on_the_results": {"notes": ["The direction of the lowest principal value lies 24° from a.", "The conductivity would be 17% higher without four-phonon scattering, and unchanged in the relaxation-time approximation.", "Our own correction for the longest sound waves, which phono3py's mesh samples poorly, gives 10% of the conductivity.", "The grains' walls are taken to scatter every phonon. The conductivity in grains includes 0.84 W/(m K) of tunnelling, which was calculated again with the walls' scattering added to the modes' widths. The values by axis within one grain include tunnelling.", "Tunnelling isn't calculated again for the mean values without four-phonon scattering and with one isotope of each element, but is held at 0.83 W/(m K).", "By the fitted force constants, the lowest optical mode at Γ is 91 cm⁻¹, moving the atoms mostly along b, with 85% of its kinetic energy on Zr and 15% on O; and the lowest mode of the waves that double the cell, at the zone-boundary point q = (1, 0, 0), is 42 cm⁻¹, moving the atoms mostly along b, with 70% of its kinetic energy on Zr and 30% on O. A mode can be low because its atoms are heavy, so these shares needn't show which atom is held most loosely.", "At 600 K its phonons are strongly damped. Heat then also shifts their frequencies, which is left out, and can change the value by a third or more.", "A separate calculation of its harmonic spectrum, by frozen waves, found no imaginary mode at its own wavevectors.", "The remaining notes are on the crystal's structure and ground state.", "The magnetic order is undecided, since the lowest states are too close to rank with confidence."]}, "run_times": {"this_property": ["Drawing of randomly displaced supercells: 2 s on 4 vCPUs (Intel Xeon).", "r²SCAN+U single point, 122 runs (spin-polarised): from 12 s (36 atoms, 12 k-points) to 59 s (60 atoms, 3×3×3 k-mesh) on 16 vCPUs, summing to 53 min.", "PBEsol+U single point, 5 runs (12 atoms, spin-polarised): from 7 s (32 k-points, light settings) to 29 s (256 k-points) on 4 vCPUs (AMD EPYC), summing to 66 s.", "PBEsol+U search for the lowest filling of the orbitals, 2 runs (12 atoms, 18 k-points, spin-polarised, light settings): 4 to 5 s each on 4 vCPUs (AMD EPYC).", "PBEsol+U relaxation (12 atoms, 64 k-points, spin-polarised, 7 steps): 25 s on 4 vCPUs (AMD EPYC).", "PBEsol+U single point with band energies, 3 runs (12 atoms, 256 k-points, spin-polarised): from 11 s (bands at 61 k-points) to 17 s (bands at 150 k-points) on 16 vCPUs, summing to 41 s.", "PBEsol+U DFPT permittivity and Born charges with their ground state (12 atoms, 150 k-points, further k-points of its own for the field's response, spin-polarised): 43 s on 16 vCPUs (AMD EPYC).", "phono3py and FourPhonon, phonon Boltzmann transport with three-phonon scattering and randomly sampled four-phonon processes, after a fit of force constants to given forces (12 atoms, 686 three-phonon q-points): 7.8 min on 16 vCPUs (AMD EPYC).", "Together these used 17 vCPU-hours."]}}